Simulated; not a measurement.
{"formula": "DyYS2Br2", "space_group": "Pmm2", "property": "relaxed structure and formation energy", "method": {"name": "r²SCAN+rVV10", "program": "our DFT code", "known_error": "On layered crystals in our tests, it missed measured formation enthalpies by 0.08 eV per atom and volumes by 1.9% on average. Its competing phases and elements may have used any of our builds. Put on one zero, their energies agreed within 0.13 meV per atom in nine of ten, but about one magnetic run in fifty ended in another state."}, "notes": ["A learned potential took the relaxation's first steps, and DFT finished it. No distortion of lower symmetry was looked for, except any that an order of spins or orbitals brings, so the crystal may be unstable against one.", "The hull is built from a list of measured and predicted phases of these elements, in the same method. Most of those were relaxed by a learned potential and then loosely by DFT, which in a few left the potential's cell as it was.", "A label such as S1 counts that element's sites, in the structure's order.", "Our list of phases has no other structure of this formula, so none was compared.", "Dy is calculated as trivalent, with its 4f electrons held in the core, so their moment and levels are left out. Its PAW file is pslibrary's, regenerated with an added f projector that was set by agreement with VASP.", "Holding 4f in the core leaves false steps in formation energy from one lanthanide to the next. The energy above the hull mostly cancels these steps. A frozen 4f shell overstates the lanthanides' contraction. In our r²SCAN tests against measured cells, insulators' volumes were typically 2% too large with Pr or Nd and 1 to 2% too small with Dy to Tm, against 0.5% too large with Y, La or Lu.", "The gap in r²SCAN+rVV10 is usually too narrow, but the 4f levels that are left out, above all Pr's and Tb's, can really lie inside a wide gap, and make the real one narrower still."], "caution": "Some of these results are doubtful; see the notes after them.", "values": {"formation_energy_eV_per_atom": -2.305, "energy_above_hull_meV_per_atom": 2, "band_gap_eV": 3.18, "gap_is_direct": true, "least_direct_gap_eV": 3.18, "density_g_per_cm3": 4.54, "volume_Å3_per_atom": 28.97, "magnetic_order_without_4f_moments": "none", "dimensions_of_bonding": 2, "is_polar": true, "nearest_neighbours_Å": {"Dy–S": 2.71, "Y–S": 2.71, "Dy–Br": 2.8, "Y–Br": 2.81}, "neighbours": {"Dy": "4 S (2 at 2.71 and 2 at 2.74 Å) and 2 Br at 2.80 Å [DyS₄Br₂ octahedron, angles 84 to 96°]", "Y": "4 S (2 at 2.71 and 2 at 2.74 Å) and 2 Br at 2.81 Å [YS₄Br₂ octahedron, angles 84 to 96°]", "S1": "2 Dy at 2.71 Å and 2 Y at 2.74 Å", "S2": "2 Y at 2.71 Å and 2 Dy at 2.74 Å", "Br1": "2 Y at 2.81 Å (93° apart)", "Br2": "2 Dy at 2.80 Å (93° apart)"}, "lowest_mixture_of_other_formulas": [{"formula": "YSBr", "space_group": "Pmmn", "share_of_atoms": 0.5, "formation_energy_eV_per_atom": -2.304, "structure_is_by_analogy": true}, {"formula": "DySBr", "space_group": "P2_1/c", "share_of_atoms": 0.5, "formation_energy_eV_per_atom": -2.309, "structure_is_by_analogy": true}], "energy_above_that_mixture_meV_per_atom": 2}, "structure": {"cell": {"a": 4.055, "b": 5.356, "c": 8.002}, "sites": [["Dy", "1a", 0, 0, 0], ["Y", "1d", 0.5, 0.5, 0.2831], ["S", "1b", 0, 0.5, 0.0528], ["S", "1c", 0.5, 0, 0.2295], ["Br", "1b", 0, 0.5, 0.5256], ["Br", "1c", 0.5, 0, 0.7582]], "relaxed_in": "r²SCAN+rVV10", "before_relaxation": {"source": "a calculated one from the Open Quantum Materials Database", "space_group": "Pmm2", "cell": {"a": 4.07, "b": 5.367, "c": 9.111}, "sites": [["Dy", "1a", 0, 0, 0], ["Y", "1d", 0.5, 0.5, 0.2542], ["S", "1b", 0, 0.5, 0.0512], ["S", "1c", 0.5, 0, 0.2021], ["Br", "1b", 0, 0.5, 0.4705], ["Br", "1c", 0.5, 0, 0.7843]]}}, "notes_on_the_results": {"notes": ["The crystal's relaxation moved far from the starting structure.", "Through its 4 S and 2 Br, Dy shares edges with 2 Dy and 4 Y, and corners with 2 Dy (Dy–S–Dy 162°). Through its 4 S and 2 Br, Y shares edges with 4 Dy and 2 Y, and corners with 2 Y (Y–S–Y 162°).", "The strongest bonds, judged by their lengths, form layers, and the shortest contact between those is Br–Br at 3.84 Å.", "The formation energy is relative to hcp Dy (taken without spin, though weak 5d moments would lower that metal by about 20 meV per atom in r²SCAN with 4f frozen), hcp Y (ferromagnetic in r²SCAN+rVV10, unlike the real metal; the moments lower that metal by about 40 meV per Y atom), orthorhombic S₈ and solid Br₂.", "No moments survive from a start with parallel spins.", "The band gap is direct, at Γ."]}, "run_times": {"relaxation_and_ground_state": ["The learned potential PET-OMat, first guess at the structure, which DFT may not use (6 atoms): 8 s on 4 vCPUs (AMD EPYC).", "Our DFT code, r²SCAN+rVV10 single point (6 atoms, 48 k-points, spin-polarised): 16 s on 4 vCPUs (Intel Xeon).", "Our DFT code, r²SCAN+rVV10 relaxation, 2 runs (6 atoms, 48 k-points): 10 s (2 steps) and 17 s (8 steps) on 4 vCPUs (Intel Xeon).", "Our DFT code, r²SCAN+rVV10 relaxation (6 atoms, 240 k-points, 2 steps): 11 s on 16 vCPUs (Intel Xeon).", "Our DFT code, r²SCAN+rVV10 single point with band energies, 2 runs (6 atoms, 48 k-points): 7 s (bands at 4 k-points) and 11 s (bands at 84 k-points) on 4 vCPUs (Intel Xeon).", "Together these used 7.5 vCPU-minutes."]}}